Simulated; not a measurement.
{"title": "On NiF₂(110), one Ni atom takes 2 NMe₂ in exchange for the surface's halide", "sort": "ligand exchange", "process": "A model of a step in thermal atomic layer etching. Materials and reagents are varied systematically, so this pair needn't be a known or workable etch.", "surface": "NiF₂(110). The reacting atom is one of the top Ni atoms, chosen for its low coordination. It starts with 5 F as neighbours, of which no F is terminal.", "notation": "Each energy is that of its equation's right side less the left, so it's negative where energy is released. What isn't in square brackets is a gas. NMe₂ is dimethylamide.", "series": [{"series": "On fluorides and fluorinated surfaces, a metal atom takes 2 NMe₂ in exchange for the surface's halide", "what_changes": "the surface", "here": "NiF₂(110)"}, {"series": "On the (110) face of a rutile difluoride, a metal atom takes 2 NMe₂ in exchange for the surface's halide", "what_changes": "the compound", "here": "NiF₂"}, {"series": "On NiF₂(110), one Ni atom takes 2 of an anionic ligand in exchange for the surface's halide", "what_changes": "the ligand", "here": "NMe₂"}, {"series": "On NiF₂(110), one Ni atom takes one NMe₂ after another", "what_changes": "their number", "here": 2}, {"series": "On fluorides and fluorinated surfaces, a metal atom takes as many NMe₂ as its valence", "what_changes": "the surface", "here": "NiF₂(110)"}], "method": {"slab": "The slab was cut from the crystal, at r²SCAN+rVV10's lattice, as a stoichiometric and nonpolar one whose ending the learned potential PET-MAD chose. Both its sides were relaxed in r²SCAN+rVV10 before its lowest atoms were held. Its ions start in high spin, in an antiferromagnetic order. The searches for lower electronic states keep that order, and no Hubbard U is used. For this record DFT relaxed all but the 30 held atoms of the slab's 108 (Ni₃₆F₇₂), in a periodic cell of 11.26 by 11.26 Å at 109° (1.20 nm²) that is 30 Å high.", "dft": "Plane-wave PAW DFT in our DFT code, with a cutoff of 570 eV (around which the plane waves fade out), the Γ point alone, Gaussian smearing of 0.02 eV and a dipole correction. Each gas is one molecule in a box, at the same cutoff. Structures were converged on r²SCAN+rVV10's own forces, to 0.03 eV/Å unless a doubt says otherwise, by our optimiser, in which a learned potential only chooses the next point. Each energy is then a single point with a search for lower electronic states, magnetic ones included. The values in HSE06-D3(BJ), rev-vdW-DF2, RPBE and ωB97M-V are such single points on r²SCAN+rVV10's structures, and not those methods' own minima or saddles. RPBE has no dispersion term, so can put a state that dispersion binds, as it does a large adsorbed molecule, far too high.", "search": "Each changed surface was searched with the potential PET-MAD-S 1.6, learned from r²SCAN without spin, with D3(BJ) added, in 144 to 528 relaxations from random starts, short hot dynamics, ligands placed anew and hops of anions. That potential was shown Mg in place of Ni, and Zn for the reacting atom. The lowest forms were then annealed and ranked again by a second learned potential, for further starts. Only forms in which every ligand is whole and bonded to the reacting atom, and no other metal atom has moved by over 1.6 Å, were counted. Those counts include a deeper search, from new starts and with more moves of anions, for the surface with 2 NMe₂ on its Ni atom and 2 F fewer and the surface without its Ni atom and 2 F. The vacancy was also searched without the limit on moves. More starts were then made from these states' forms and their relatives' (with other ligands, or more or fewer, on this slab or a like one), and most were first relaxed and ranked with a second learned potential. Such a start led DFT to the given form of [the surface without its Ni atom and 2 F]. This record's counts and times leave out that ranking, and the starts that weren't kept. Molecules' shapes and spins were searched with the learned potential OrbMol-v2. DFT relaxed the lowest one or few of each, and its own lowest is given. A lower form may exist.", "crystal": "The bulk crystal is NiF₂ in the space group P4_2/mnm, relaxed in r²SCAN+rVV10, with a 5×5×7 mesh of k-points. It starts as an antiferromagnet, and its largest moment in μB ends at 1.8 in HSE06-D3(BJ), 1.6 in RPBE, 1.6 in rev-vdW-DF2, 1.7 in r²SCAN+rVV10 and 1.8 in ωB97M-V."}, "known_errors": ["This sort missed our check against the temperatures at which chlorosilanes and TiCl₄ begin to etch fluoride powders, which tests only an order. Over 17 cases, the energy of an atom's whole removal from one flat face in r²SCAN+rVV10 put 28 of 38 like pairs (74%) in the measured order, where the mark was 75% and chance gives 50%. Those cases rest on seven slabs, and no other ligand or sort of surface was tested.", "A search with twice the effort and another seed led DFT to a form of one of the changed surfaces over 0.1 eV lower in 11 of 46 repeated cases (by up to 1.33 eV). Those repeats were made without any deeper search. On halides, slabs with 1.5 to 2.1 times the atoms changed 12 cases' energies by 0.076 eV on average (2.1% of their mean size), and by at most 0.22. VASP, on the same structures and where it found the same total moments, changed 26 cases' energies by 0.035 eV on average (1.3% of their mean size), and by at most 0.18. A finer k-mesh changed 24 cases' energies by 0.007 eV on average (0.2% of their mean size), and by at most 0.08.", "With two or more ligands on the atom, one search alone can miss a far lower form. ", "Molecules and crystals passed our check of the changes between like cases, against measured or tabulated enthalpies, which include the vibrations that these energies lack. r²SCAN+rVV10's mean errors, with their shares of the enthalpies' mean size, were 0.17 eV (5%) for 19 sublimations of halides, 0.10 eV (9%) for 13 gaseous dimers and adducts, 0.31 eV (33%) for 9 gas reactions that each exchange two to four F for Cl (half of it from InF₃ alone) and 0.33 eV (35%) for 4 reactions that form gaseous acetylacetonates. In the first two groups its values mostly lie above the enthalpies. On r²SCAN+rVV10's structures the four shares were 4, 8, 50 and 52% in HSE06-D3(BJ); 11, 10, 39 and 46% in rev-vdW-DF2; 43, 42, 41 and 53% in RPBE; 4, 5, 35 and 24% in ωB97M-V.", "Energies are electronic ones, extrapolated to no smearing, with no zero-point, thermal or entropy terms and no spin–orbit coupling. They hold for this slab and coverage, and the slab's size wasn't varied for this case.", "These are differences between minima. No barrier was calculated, nor any decomposition of the ligands, and each gas is the one written molecule, though some would condense or form larger ones."], "doubts": ["Some of these results are doubtful; see the notes after them."], "values": [{"quantity": "energy to take up the last ligand from its acid", "definition": "[the surface with 1 NMe₂ on its Ni atom and 1 F fewer] + HNMe₂ → [the surface with 2 NMe₂ on its Ni atom and 2 F fewer] + HF", "eV": {"r²SCAN+rVV10": 1.46, "HSE06-D3(BJ)": 1.42, "rev-vdW-DF2": 0.94, "RPBE": 1.31}, "agreement": "The 3 methods with dispersion agree on the sign, and span 0.52 eV, or 36% of r²SCAN+rVV10's value. RPBE, without dispersion, has the same sign as r²SCAN+rVV10."}, {"quantity": "energy for the atom to leave with its ligands", "definition": "[the surface with 2 NMe₂ on its Ni atom and 2 F fewer] → [the surface without its Ni atom and 2 F] + Ni(NMe₂)₂", "eV": {"r²SCAN+rVV10": 3.3, "HSE06-D3(BJ)": 2.97, "rev-vdW-DF2": 2.06, "RPBE": 0.02}, "agreement": "The 3 methods with dispersion agree on the sign, and span 1.24 eV, or 38% of r²SCAN+rVV10's value."}, {"quantity": "energy for the atom to leave as its plain halide", "definition": "[the starting surface] → [the surface without its Ni atom and 2 F] + NiF₂", "eV": {"r²SCAN+rVV10": 5.49, "HSE06-D3(BJ)": 5.05, "rev-vdW-DF2": 3.97, "RPBE": 2.62, "ωB97M-V": 5.47}, "agreement": "The 4 methods with dispersion agree on the sign, and span 1.52 eV, or 28% of r²SCAN+rVV10's value. RPBE, without dispersion, has the same sign as r²SCAN+rVV10."}, {"quantity": "energy of the whole removal from this site", "definition": "[the starting surface] + 2 HNMe₂ → [the surface without its Ni atom and 2 F] + Ni(NMe₂)₂ + 2 HF", "eV": {"r²SCAN+rVV10": 6.06, "HSE06-D3(BJ)": 5.88, "rev-vdW-DF2": 3.87, "RPBE": 2.92, "ωB97M-V": 6.54}, "agreement": "The 4 methods with dispersion agree on the sign, and span 2.67 eV, or 44% of r²SCAN+rVV10's value. RPBE, without dispersion, has the same sign as r²SCAN+rVV10."}, {"quantity": "energy of the vacancy's healing", "definition": "[the surface without its Ni atom and 2 F] → [the surface without its Ni atom and 2 F, with its other metal atoms free to change sites]", "eV": {"HSE06-D3(BJ)": -0.96, "rev-vdW-DF2": -0.67, "RPBE": -0.61, "ωB97M-V": -1.03}}, {"quantity": "energy of the whole removal from the bulk crystal", "definition": "[one Ni atom's share of the bulk crystal] + 2 HNMe₂ → Ni(NMe₂)₂ + 2 HF", "eV": {"r²SCAN+rVV10": 4.1, "HSE06-D3(BJ)": 4.06, "rev-vdW-DF2": 2.35, "RPBE": 1.83, "ωB97M-V": 4.55}, "agreement": "The 4 methods with dispersion agree on the sign, and span 2.20 eV, or 54% of r²SCAN+rVV10's value. RPBE, without dispersion, has the same sign as r²SCAN+rVV10."}, {"quantity": "energy to take up the last ligand from another reagent", "definition": "[the surface with 1 NMe₂ on its Ni atom and 1 F fewer] + Ga(NMe₂)₃ → [the surface with 2 NMe₂ on its Ni atom and 2 F fewer] + GaF(NMe₂)₂", "eV": {"r²SCAN+rVV10": 0.73, "HSE06-D3(BJ)": 0.74, "rev-vdW-DF2": 0.25, "RPBE": 0.39}, "agreement": "The 3 methods with dispersion agree on the sign, and span 0.49 eV, or 67% of r²SCAN+rVV10's value. RPBE, without dispersion, has the same sign as r²SCAN+rVV10."}, {"quantity": "energy of the whole removal from this site by that reagent", "definition": "[the starting surface] + 2 Ga(NMe₂)₃ → [the surface without its Ni atom and 2 F] + Ni(NMe₂)₂ + 2 GaF(NMe₂)₂", "eV": {"r²SCAN+rVV10": 4.59, "HSE06-D3(BJ)": 4.51, "rev-vdW-DF2": 2.48, "RPBE": 1.1, "ωB97M-V": 5.14}, "agreement": "The 4 methods with dispersion agree on the sign, and span 2.66 eV, or 58% of r²SCAN+rVV10's value. RPBE, without dispersion, has the same sign as r²SCAN+rVV10."}], "notes": ["With 2 NMe₂, the Ni atom has moved 3.2 Å from its site, and is already partly removed.", "In RPBE and rev-vdW-DF2 a slab has next to no gap where r²SCAN+rVV10 gives it one, so those values are less sure.", "The energies of leaving and removal are to the vacancy at the atom's own site. Adding the energy of healing gives them once its neighbours have moved.", "HSE06-D3(BJ)'s values are less sure, since the program warned of the surface with 1 NMe₂ on its Ni atom and 1 F fewer and the surface without its Ni atom and 2 F (dispersion reference change).", "D3's coefficients for Ni switch near these structures, by a step of about 0.05 eV for each such atom, so HSE06-D3(BJ)'s values, and any that build on them, are less sure.", "In HSE06-D3(BJ) the atoms' moments differ much from r²SCAN+rVV10's in Ni(NMe₂)₂.", "In ωB97M-V the atoms' moments differ much from r²SCAN+rVV10's in Ni(NMe₂)₂."], "states": {"about": "All of these are r²SCAN+rVV10's, unless a key names another method. An atom's number is its place in the cell, and a bonded neighbour is any atom within about 1.3 times the sum of the covalent radii. Atoms' moments are Hirshfeld's. A slab's gap and edges are those of the whole thin slab at its k-points, surface states and underside included, so they aren't the material's own. Where a molecule has no bound empty level, its LUMO is a state of its box. The dipole is the whole cell's, and is positive where its positive end is on top. Numbers differ from state to state. Positions are those of the reacting atom, its ligands and their bonded neighbours, or of the atoms around a vacancy, with the vacuum along +z.", "each": [{"state": "the starting surface", "formula": "Ni₃₆F₇₂", "bonded_neighbours_Å": {"Ni36": "F79 1.94, F92 1.97, F89 1.97, F96 1.97, F82 1.97"}, "bonds_that_tie_it_to_the_surface_Å": {"Ni36": [1.94, 1.97, 1.97, 1.97, 1.97]}, "bader_charges_e": {"Ni36": 1.47}, "moments_muB": {"cell": 0.0, "Ni36": 1.75, "sizes on the other Ni": "1.72 to 1.75"}, "gap_eV": {"r²SCAN+rVV10": 1.68, "HSE06-D3(BJ)": 4.32}, "band_edges_from_the_vacuum_eV": {"r²SCAN+rVV10": {"highest_filled": -7.09, "lowest_empty": -5.41}, "HSE06-D3(BJ)": {"highest_filled": -8.61, "lowest_empty": -4.3}}, "dipole_e_Å": 0.01, "positions_Å": "Ni36 -0.57 4.46 13.76; F79 -0.59 4.43 11.82; F82 -2.53 4.34 13.92; F89 1.39 4.58 13.86; F92 -1.09 6.36 13.86; F96 -0.04 2.57 13.92"}, {"state": "the surface with 1 NMe₂ on its Ni atom and 1 F fewer", "formula": "Ni₃₆C₂H₆NF₇₁", "other_starts_relaxed_by_dft_lie_higher_by_eV": [0.12, 0.12], "bonded_neighbours_Å": {"Ni36": "N108 2.04, F91 2.05, F95 2.05, F79 2.06, F89 2.07, F82 2.12"}, "bonds_that_tie_it_to_the_surface_Å": {"Ni36": [2.05, 2.05, 2.06, 2.07, 2.12]}, "ligands'_bonds_to_metal_atoms_Å": ["NMe₂: N108–Ni25 2.12, N108–Ni36 2.04"], "rise_from_its_starting_place_Å": 0.06, "bader_charges_e": {"Ni36": 1.36, "N108": -1.1, "sum over the ligands": -0.4}, "moments_muB": {"cell": 0.0, "Ni36": 1.68, "sizes on the other Ni": "1.69 to 1.76"}, "gap_eV": {"r²SCAN+rVV10": 1.39, "HSE06-D3(BJ)": 3.25}, "dipole_e_Å": 0.53}, {"state": "the surface with 2 NMe₂ on its Ni atom and 2 F fewer", "formula": "Ni₃₆C₄H₁₂N₂F₇₀", "other_starts_relaxed_by_dft_lie_higher_by_eV": [0.0, 0.0, 0.04, 0.07, 0.32, 0.32, 0.77], "bonded_neighbours_Å": {"Ni36": "N107 1.92, N116 2.14, F82 1.98, F97 1.99, C117 2.26"}, "bonds_that_tie_it_to_the_surface_Å": {"Ni36": [1.98, 1.99]}, "ligands'_bonds_to_metal_atoms_Å": ["NMe₂: N107–Ni30 2.05, N107–Ni36 1.92", "NMe₂: N116–Ni19 2.15, N116–Ni21 2.19, N116–Ni36 2.14"], "rise_from_its_starting_place_Å": 1.94, "bader_charges_e": {"Ni36": 1.18, "N107": -1.12, "N116": -1.14, "sum over the ligands": -0.87}, "moments_muB": {"cell": 0.0, "Ni36": 1.63, "sizes on the other Ni": "1.68 to 1.75"}, "gap_eV": {"r²SCAN+rVV10": 0.94, "HSE06-D3(BJ)": 2.87}, "band_edges_from_the_vacuum_eV": {"r²SCAN+rVV10": {"highest_filled": -4.95, "lowest_empty": -4.01}, "HSE06-D3(BJ)": {"highest_filled": -5.78, "lowest_empty": -2.91}}, "dipole_e_Å": 1.29, "positions_Å": "Ni19 -1.28 0.90 13.91; Ni21 -3.73 2.53 13.75; Ni30 -3.03 6.21 13.94; Ni36 -3.09 3.99 15.70; F82 -2.71 4.22 13.77; F97 -4.93 3.52 15.13; N107 -3.18 5.89 15.96; C108 -4.40 6.44 16.56; C109 -2.02 6.40 16.70; H110 -5.29 6.00 16.11; H111 -4.42 7.53 16.42; H112 -4.43 6.26 17.64; H113 -1.10 5.98 16.30; H114 -2.09 6.14 17.77; H115 -1.95 7.49 16.61; N116 -2.37 2.00 15.39; C117 -1.25 2.72 16.03; C118 -2.94 1.07 16.37; H119 -0.81 3.45 15.34; H120 -0.44 2.03 16.32; H121 -1.56 3.20 16.99; H122 -2.21 0.29 16.63; H123 -3.84 0.60 15.98; H124 -3.22 1.59 17.30"}, {"state": "HNMe₂", "formula": "C₂H₇N", "bonded_neighbours_Å": {"H1": "N2 1.01"}, "bader_charges_e": {"H1": 0.34, "N2": -1.03}}, {"state": "HF", "formula": "HF", "bonded_neighbours_Å": {"H1": "F2 0.92"}, "bader_charges_e": {"H1": 0.72, "F2": -0.72}}, {"state": "the surface without its Ni atom and 2 F", "formula": "Ni₃₅F₇₀", "other_starts_relaxed_by_dft_lie_higher_by_eV": [0.14, 0.14, 0.57], "bonded_neighbours_Å": {"F78": "Ni16 1.91, Ni18 1.91", "F91": "Ni27 1.89, Ni30 1.90", "F88": "Ni25 1.89, Ni35 1.90", "F81": "Ni21 1.89, Ni30 1.90", "F95": "Ni19 1.89, Ni35 1.90", "Ni27": "F91 1.89, F98 1.91, F92 1.96, F89 2.01, F90 2.06", "Ni25": "F88 1.89, F97 1.91, F86 1.96, F89 2.01, F87 2.06", "Ni21": "F81 1.89, F96 1.91, F83 1.96, F80 2.01, F82 2.06"}, "moments_muB": {"cell": -2.0, "sizes on the other Ni": "1.72 to 1.76"}, "gap_eV": {"r²SCAN+rVV10": 1.38, "HSE06-D3(BJ)": 4.0}, "dipole_e_Å": 0.45, "positions_Å": "Ni21 -3.81 2.78 13.78; Ni25 2.66 6.13 13.78; Ni27 -0.04 8.06 13.78; F78 -0.59 4.43 11.79; F81 -2.70 4.29 13.97; F88 1.55 4.61 13.94; F91 -1.11 6.51 13.94; F95 -0.04 2.39 13.97"}, {"state": "Ni(NMe₂)₂", "formula": "NiC₄H₁₂N₂", "other_starts_relaxed_by_dft_lie_higher_by_eV": [0.0], "bonded_neighbours_Å": {"Ni1": "N2 1.74, N11 1.74"}, "bader_charges_e": {"Ni1": 0.64, "N2": -1.07, "N11": -1.07}, "homo_lumo_gap_eV": {"r²SCAN+rVV10": 1.43, "HSE06-D3(BJ)": 2.26}, "positions_Å": "Ni1 9.03 9.49 9.03; N2 9.79 8.21 9.93; C3 9.14 6.98 10.32; C4 11.16 8.24 10.38; H5 8.11 6.97 9.97; H6 9.15 6.86 11.41; H7 9.66 6.11 9.90; H8 11.65 9.17 10.08; H9 11.22 8.15 11.47; H10 11.73 7.40 9.96; N11 8.26 10.76 8.14; C12 8.91 11.99 7.74; C13 6.89 10.73 7.68; H14 9.94 12.01 8.09; H15 8.39 12.86 8.16; H16 8.90 12.10 6.65; H17 6.40 9.80 7.98; H18 6.32 11.57 8.10; H19 6.84 10.81 6.59"}, {"state": "NiF₂", "formula": "NiF₂", "bonded_neighbours_Å": {"Ni1": "F3 1.70, F2 1.70"}, "bader_charges_e": {"Ni1": 1.26, "F3": -0.63}, "moments_muB": {"molecule": 2.0, "Ni1": 1.64, "F2": 0.18, "F3": 0.18}}, {"state": "the surface without its Ni atom and 2 F, with its other metal atoms free to change sites", "formula": "Ni₃₅F₇₀", "other_starts_relaxed_by_dft_lie_higher_by_eV": [0.0], "bonded_neighbours_Å": {"Ni27": "F91 1.92, F78 1.94, F81 1.98, F99 1.99, F97 2.00", "F78": "Ni27 1.94, Ni16 2.00, Ni18 2.00", "F91": "Ni27 1.92, Ni30 1.92", "F81": "Ni30 1.97, Ni27 1.98, Ni21 2.00", "Ni35": "F74 1.94, F85 1.96, F99 1.96, F93 1.99, F97 1.99", "Ni19": "F95 1.92, F98 1.96, F80 2.02, F94 2.04, F64 2.05, F99 2.05", "Ni25": "F89 1.89, F88 1.92, F86 1.97, F87 2.02, F97 2.03", "F88": "Ni25 1.92, Ni23 1.96"}, "moments_muB": {"cell": -2.0, "sizes on the other Ni": "1.72 to 1.77"}, "gap_eV": {"r²SCAN+rVV10": 1.51, "HSE06-D3(BJ)": 4.19}, "dipole_e_Å": 0.5}, {"state": "Ga(NMe₂)₃", "formula": "GaC₆H₁₈N₃", "bonded_neighbours_Å": {"Ga1": "N11 1.81, N20 1.81, N2 1.81"}, "bader_charges_e": {"Ga1": 1.65, "N20": -1.27}}, {"state": "GaF(NMe₂)₂", "formula": "GaC₄H₁₂N₂F", "bonded_neighbours_Å": {"Ga1": "F2 1.76, N3 1.79, N12 1.79"}, "bader_charges_e": {"Ga1": 1.75, "F2": -0.75, "N12": -1.28}}]}, "notes_on_the_results": {"doubts": ["The program warned of the electronic state or energy of Ni(NMe₂)₂ (changed spin)."]}, "run_times": ["r²SCAN+rVV10 relaxation in our DFT code, with the learned potential PET-MAD choosing the steps, 18 runs (105 to 124 atoms): 235 to 794 s each on 16 vCPUs (AMD EPYC, AMD EPYC 9755, Intel Xeon).", "r²SCAN+rVV10 single point in our DFT code, with a search for lower electronic states, 18 runs (105 to 124 atoms): 169 to 514 s each on 16 vCPUs (AMD EPYC, AMD EPYC 9755, Intel Xeon, Intel Xeon 6975P-C).", "search for low forms with the learned potential PET-MAD and D3(BJ), 8 runs (105 to 124 atoms): 1,275 to 3,221 s each on 16 vCPUs (AMD EPYC, Intel Xeon).", "rev-vdW-DF2 single point in our DFT code, with a search for lower electronic states, 5 runs (105 to 124 atoms): 101 to 334 s each on 16 vCPUs (AMD EPYC, AMD EPYC 9755, Intel Xeon).", "RPBE single point in our DFT code, with a search for lower electronic states, 5 runs (105 to 124 atoms): 66 to 189 s each on 16 vCPUs (AMD EPYC, AMD EPYC 9755, AMD EPYC 9R45, Intel Xeon, Intel Xeon Platinum 8488C).", "HSE06-D3(BJ) single point in our DFT code, with a search for lower electronic states, 2 runs (105 to 108 atoms): 355 to 1,352 s each on 16 vCPUs (AMD EPYC, Intel Xeon).", "ωB97M-V single point in our DFT code, with a search for lower electronic states, 2 runs (105 to 108 atoms): 1,122 to 6,798 s each on 16 vCPUs (AMD EPYC, Intel Xeon).", "anneals by molecular dynamics, and relaxations with a learned potential, and not DFT, 4 runs (105 to 124 atoms): 101 to 120 s each on one shared H100.", "HSE06-D3(BJ) single point in our DFT code, with a search for lower electronic states, 3 runs (105 to 124 atoms): 24 to 30 s each on one H100.", "ωB97M-V single point in our DFT code, with a search for lower electronic states, 2 runs (105 to 116 atoms): 47 to 55 s each on one H100.", "search for a molecule's low forms with the learned potential OrbMol-v2, 6 runs (2 to 28 atoms): 16 to 186 s each on 8 vCPUs (AMD EPYC, Intel Xeon).", "r²SCAN+rVV10 relaxation of a molecule in our DFT code, with the learned potential OrbMol-v2 choosing the steps, 8 runs (2 to 28 atoms): 12 to 1,852 s each on 16 vCPUs (AMD EPYC, Intel Xeon).", "r²SCAN+rVV10 single point of a molecule in our DFT code, with a search for lower electronic states, 4 runs (2 to 19 atoms): 32 to 1,194 s each on 8 vCPUs (AMD EPYC, Intel Xeon).", "rev-vdW-DF2 single point of a molecule in our DFT code, with a search for lower electronic states, 3 runs (2 to 10 atoms): 18 to 30 s each on 8 vCPUs (AMD EPYC).", "RPBE single point of a molecule in our DFT code, with a search for lower electronic states, 3 runs (2 to 10 atoms): 9 to 20 s each on 8 vCPUs (AMD EPYC).", "HSE06-D3(BJ) single point of a molecule in our DFT code, with a search for lower electronic states, 2 runs (2 to 10 atoms): 19 to 29 s each on 8 vCPUs (AMD EPYC).", "ωB97M-V single point of a molecule in our DFT code, with a search for lower electronic states, 2 runs (2 to 10 atoms): 66 to 83 s each on 8 vCPUs (AMD EPYC).", "r²SCAN+rVV10 single point of a molecule in our DFT code, with a search for lower electronic states, 3 runs (19 to 28 atoms): 36 to 496 s each on 16 vCPUs (AMD EPYC, Intel Xeon).", "rev-vdW-DF2 single point of a molecule in our DFT code, with a search for lower electronic states, 3 runs (19 to 28 atoms): 24 to 88 s each on 16 vCPUs (AMD EPYC).", "RPBE single point of a molecule in our DFT code, with a search for lower electronic states, 3 runs (19 to 28 atoms): 15 to 123 s each on 16 vCPUs (AMD EPYC, Intel Xeon).", "HSE06-D3(BJ) single point of a molecule in our DFT code, with a search for lower electronic states (19 atoms): 260 s on 16 vCPUs (AMD EPYC).", "a run of our DFT code that needed more memory (19 atoms): 573 s on 16 vCPUs (Intel Xeon).", "ωB97M-V single point of a molecule in our DFT code, with a search for lower electronic states (19 atoms): 940 s on 32 vCPUs (Intel Xeon).", "HSE06-D3(BJ) single point of a molecule in our DFT code, with a search for lower electronic states, 3 runs (3 to 28 atoms): 13 to 16 s each on one H200.", "ωB97M-V single point of a molecule in our DFT code, with a search for lower electronic states, 3 runs (3 to 28 atoms): 17 to 29 s each on one H200.", "r²SCAN+rVV10 single point of the bulk crystal in our DFT code, with a search for lower electronic states (6 atoms): 13 s on 16 vCPUs (Intel Xeon).", "rev-vdW-DF2 single point of the bulk crystal in our DFT code, with a search for lower electronic states (6 atoms): 5 s on 16 vCPUs (AMD EPYC).", "RPBE single point of the bulk crystal in our DFT code, with a search for lower electronic states (6 atoms): 11 s on 16 vCPUs (AMD EPYC).", "HSE06-D3(BJ) single point of the bulk crystal in our DFT code, with a search for lower electronic states (6 atoms): 12 s on one H100.", "ωB97M-V single point of the bulk crystal in our DFT code, with a search for lower electronic states (6 atoms): 13 s on one H100."]}